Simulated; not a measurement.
{"formula": "MnAlSi", "space_group": "Pnma", "property": "electronic permittivity and Born charges", "method": {"name": "HSE06 perturbation theory, with the ions held, on the structure from r²SCAN", "program": "dft", "known_error": "In our tests of HSE06 on 19 crystals without moments, the electronic permittivity was typically 2% from the measured one, and at worst 35% too low."}, "notes": ["Those differ slightly, which adds to the error of any difference between the runs, and can by itself fail a check.", "The indices and the reflectance, at normal incidence, hold well below the gap and above the vibrations, and the polarisability is by Clausius and Mossotti's relation. A single permittivity is a mean over directions, and the single index and the reflectance follow from the mean electronic permittivity. The principal indices are listed lowest first, and the birefringence is their spread.", "Tensors have x along a and y in the plane of a and b, and a Born tensor is that of the atom at its site's listed position, with a row for each direction of the field.", "The structure's stability wasn't tested in HSE06.", "The remaining notes are on the crystal's structure and ground state.", "In an intermetallic compound, boride, carbide or silicide of a transition metal, the gap in r²SCAN can be too wide as well as too narrow."], "caution": "Some of these results are doubtful; see the notes after them.", "values": {"electronic_permittivity": 16.8, "refractive_index": 4.1, "principal_refractive_indices": [4.069, 4.1, 4.116], "birefringence": 0.047, "reflectance_below_the_gap": 0.369, "electronic_polarisability_Å3_per_formula_unit": 7.13, "electronic_permittivity_tensor": [[16.8, 0, 0], [0, 16.6, 0], [0, 0, 16.9]], "born_charges_e": [{"site": "Mn", "mean": -6.67, "tensor": [[-7.11, 0, -0.36], [0, -6.99, 0], [-0.1, 0, -5.9]]}, {"site": "Al", "mean": 2.93, "tensor": [[3.1, 0, -0.08], [0, 2.99, 0], [-0.16, 0, 2.72]]}, {"site": "Si", "mean": 3.73, "tensor": [[4.02, 0, -0.09], [0, 4.0, 0], [-0.2, 0, 3.18]]}]}, "structure": {"cell": {"a": 6.014, "b": 3.022, "c": 7.819}, "sites": [["Mn", "4c", 0.1238, 0.25, 0.2446], ["Al", "4c", 0.1275, 0.25, 0.5877], ["Si", "4c", 0.1246, 0.25, 0.9047]], "relaxed_in": "r²SCAN", "starting_structure": "a calculated one from the Open Quantum Materials Database"}, "ground_state": {"method": "r²SCAN", "program": "dft", "energy_above_hull_meV_per_atom": 62, "magnetic_order": "none"}, "notes_on_the_results": {"notes": ["The field's k-mesh was a little too coarse. So HSE06's response is corrected by two thirds of the change that r²SCAN shows from that mesh to a converged one, since HSE06's electronic permittivity changed by about that share in our tests. Uncorrected, the mean electronic permittivity is 16.52.", "Where the gap without exact exchange is narrow or closed, as it is here, HSE06's electronic permittivity can be far off.", "The remaining notes are on the crystal's structure and ground state.", "The crystal lies 62 meV per atom above another structure of this formula, one from our own calculations in space group P4/nmm."]}, "run_times": {"this_property": ["HSE06 single point (12 atoms, 60 k-points): 12 s on 16 vCPUs (AMD EPYC).", "HSE06 DFPT permittivity and Born charges with their ground state (12 atoms, 60 k-points): 20 min on 16 vCPUs (AMD EPYC).", "r²SCAN DFPT permittivity and Born charges with their ground state (12 atoms, 60 k-points): 68 s on 16 vCPUs (AMD EPYC).", "r²SCAN DFPT permittivity and Born charges with their ground state (12 atoms, 168 k-points, further k-points of its own for the field's response): 18 s on 16 vCPUs (AMD EPYC).", "Together these used 5.7 vCPU-hours."]}}